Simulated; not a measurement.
{"formula": "Hf2Co3", "space_group": "Cmce", "property": "electric field gradients and quadrupole couplings", "method": {"name": "r²SCAN", "program": "dft", "known_error": "In our tests on 74 crystals, none a known magnet or with a U, 83 quadrupole couplings lay typically 10% from the measured ones, but small ones can be far off, and in four salts with nearly degenerate d orbitals Fe's Mössbauer splittings were mostly 1.6 to 3 times too large."}, "notes": ["The gradients are for atoms at rest. Vzz is the tensor's principal value of largest size. A coupling is the size of eQVzz/h, for the isotope's tabulated quadrupole moment Q (Stone, IAEA, INDC(NDS)-0833, 2021). A site's number counts its element's sites in the structure's order.", "Spin–orbit coupling is left out, which can move the gradients at and beside Hf. In our tests it moved some heavy elements' by next to nothing, and Bi's in Bi₂Se₃ by over half.", "The gradients are those of the magnetic state, whose order, uneven filling of the orbitals or slight distortion can give a site a gradient or an asymmetry that the structure's symmetry forbids. Where it makes a site's atoms differ, the largest is given. An NQR line leaves out the hyperfine field of that order, which would split it.", "The remaining notes are on the crystal's structure and ground state.", "r²SCAN puts the magnetic metals Cr, Fe and Co too low in energy beside many of their compounds, so one that has been made can seem unstable, most of all where that element is among its competing phases.", "r²SCAN can give a metal moments that are too large, or that the real one lacks, and can choose the wrong order."], "caution": "Some of these results are doubtful; see the notes after them.", "structure": {"cell": {"a": 5.082, "b": 8.711, "c": 6.721}, "sites": [["Hf", "8f", 0, 0.162, 0.4035], ["Co", "4a", 0, 0, 0], ["Co", "8e", 0.25, 0.3945, 0.25]], "relaxed_in": "r²SCAN", "starting_structure": "a calculated one from the Alexandria database"}, "values": {"sites": {"Hf": {"Vzz_1e21_V_per_m2": -7.46, "asymmetry": 0.0, "isotope": "177Hf", "quadrupole_coupling_size_MHz": 608, "highest_NQR_line_MHz": 130}, "Co1": {"Vzz_1e21_V_per_m2": 2.21, "asymmetry": 0.3, "Vzz_axis": "at 79° to its shortest bond (to Co)", "isotope": "59Co", "quadrupole_coupling_size_MHz": 22.5, "highest_NQR_line_MHz": 4.78}, "Co2": {"Vzz_1e21_V_per_m2": -3.68, "asymmetry": 0.52, "Vzz_axis": "towards a neighbouring Co", "isotope": "59Co", "quadrupole_coupling_size_MHz": 37.4, "highest_NQR_line_MHz": 7.79}}}, "ground_state": {"method": "r²SCAN", "program": "dft", "energy_above_hull_meV_per_atom": 123, "magnetic_order": "antiferromagnetic"}, "notes_on_the_results": {"notes": ["By Löwdin's projections, Co1's d orbitals hold 7.72 electrons, and dxy + dx²−y² − (dxz + dyz)/2 − dz² is −0.13, with z along the axis of Vzz; Co2's d orbitals hold 7.89 electrons, and dxy + dx²−y² − (dxz + dyz)/2 − dz² is +0.05, with z along the axis of Vzz. These counts move charge from anions to cations, so they compare only between sites with like neighbours, and to about 0.03 electron. A positive imbalance makes Vzz more positive, but uneven p orbitals, which aren't counted, often outweigh it.", "At Hf, a coarser mesh of k-points may change the gradient by up to a quarter, or by 0.04 × 10²¹ V/m² where it is small."]}, "run_times": {"this_property": ["r²SCAN single point with electric field gradients, 2 runs (20 atoms, spin-polarised): 83 s (630 k-points) and 1.8 min (280 k-points) on 16 vCPUs.", "r²SCAN single point (20 atoms, 288 k-points, spin-polarised): 2.1 min on 16 vCPUs (Intel Xeon).", "Together these used 83 vCPU-minutes."]}}